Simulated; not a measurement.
{"formula": "Ac(OH)S", "space_group": "P3m1", "property": "Bader charges", "method": {"name": "r²SCAN, with Bader's analysis of the density", "program": "our DFT code", "known_error": "In our tests on over 100 crystals, our DFT code's and VASP's mean charges of an element differed by 0.01 e in the median, and by about 0.3 e at most, in perchlorates, where our DFT code's match a calculation with all the electrons."}, "notes": ["A Bader charge is not an oxidation state: in a salt it's usually smaller, and in an alloy it also counts how the atoms share the space.", "Our own script averages the atoms' charges, and gives any maximum of the density on a bond between two like atoms of a non-metal or metalloid to those atoms.", "The values leave out spin–orbit coupling.", "The remaining notes are on the crystal's structure and ground state.", "The gap in r²SCAN is typically 20 to 30% too narrow, by our tests."], "structure": {"cell": {"a": 4.331, "c": 4.327}, "sites": [["Ac", "1a", 0, 0, 0], ["O", "1b", "1/3", "2/3", 0.0776], ["H", "1b", "1/3", "2/3", 0.3026], ["S", "1c", "2/3", "1/3", 0.5424]], "relaxed_in": "r²SCAN", "starting_structure": "a calculated one from the Alexandria database"}, "values": {"mean_charges_e": {"Ac": 2.21, "O": -1.36, "H": 0.56, "S": -1.41}, "mean_basin_volumes_Å3": {"Ac": 23.1, "O": 13.4, "H": 2.4, "S": 31.4}}, "ground_state": {"method": "r²SCAN", "program": "our DFT code", "energy_above_hull_meV_per_atom": 0, "magnetic_order": "none"}, "run_times": {"this_property": ["Our DFT code, r²SCAN single point with Bader charges (4 atoms, 675 k-points): 10 s on 4 vCPUs (Intel Xeon)."]}}